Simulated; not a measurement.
{"material": "amorphous SiO₂/largely crystalline HfO₂ with an oxide layer of 50% Nb and 50% Sc, at 10.9×10¹⁴ cations/cm²", "family": "thinner and thicker dipole layers between amorphous silica and largely crystalline hafnia", "design": {"dopant": "Nb", "codopant": "Sc", "share": 50, "cations": 12}, "added_cations_1e14_per_cm2": {"Nb": 5.44, "Sc": 5.44}, "method": "Learned potentials made this structure. NEP89 quenched the two films, and PET-MAD relaxed them, and then, with every mass set to 25 u, melted the middle of the stack at 5000 K, held it at 3200 K for 4.5 ps, cooled it to 1400 K in 9 ps and then to 100 K, and relaxed it. r²SCAN at 500 eV (PAW, Γ point, dipole correction) then relaxed it for up to 12 steps, towards 0.12 eV/Å. Atoms tagged 0 stayed where the potentials put them, and those tagged 2 moved as one body. The undoped stacks' and crystalline oxides' values were calculated beforehand in the DFT code, with the same PAW files. A threshold shift is the vacuum step of a blank, which is the same stack with a layer of HfO₂, less this stack's. The blank's layer has as many cations as this one. What HSE06 adds to the blank is taken from a blank with eight. No cell was tested for whether bonds still join the silica to the hafnia.", "check_against_measurements": "At this dose the method failed its check. With La, Al and Y, mean shifts from the blank were 0.37 V off, where predicting no shift gives 0.29, though the three came out in the measured order. From the stack with no layer, which wasn't the check's zero, they were 0.20 V off. The measured values were interpolated or scaled from other doses, and the other elements and quantities are unchecked at this one. No measured shift was compared for Nb. Measured with Sc alone, in other stacks: −0.05 V for a whole film of its oxide, with fixed charge taken out (Adachi et al., ECS Transactions 11(4), 157, 2007).", "limits": "There is no silicon channel, gate metal or fixed charge, and the layer was put at the interface by hand. The potentials have no explicit long-range electrostatics. PET-MAD's energies favour large dipoles more than r²SCAN's do, so it probably exaggerates differences between layers. The slab's free faces can set its gap. The melt's height is fixed by an assumed volume for each oxide, which the added thickness mostly repeats.", "note": "This is one small glass. Its step scatters from glass to glass by 0.6 to 1.2 V, depending on the layer, so only the mean of many is a prediction. A state's shares are as the DFT code divides it among the atoms, and another division would give other shares.", "zero_of_the_shifts": "The blank only adds HfO₂ to HfO₂, which should shift nothing, yet its vacuum step lies 0.41 ± 0.05 V from that of the stack with no layer, for an unknown cause. So the zero of these shifts is unsure by about that much, and those from the blank were mostly more negative than the measured ones. This layer's mean shift is negative from the blank and positive from the stack with no layer, so the calculation doesn't show which way it moves a threshold.", "threshold_shift_of_all_cells_V": {"mean": -0.199, "standard_error": 0.065, "cells": 128, "mean_from_the_stack_with_no_layer": 0.211}, "r2SCAN": {"vacuum_step_hafnia_less_silica_eV": -0.398, "slab_gap_eV": 2.563, "highest_filled_state_shares": {"O": 0.94, "Si": 0.0, "Hf": 0.05, "Sc": 0.0, "Nb": 0.0}, "lowest_empty_state_shares": {"O": 0.31, "Si": 0.01, "Hf": 0.0, "Sc": 0.01, "Nb": 0.66}, "threshold_shift_V": -0.671, "largest_force_left_eV_per_angstrom": 0.095, "dopants": {"Nb": {"effective_coordination_number": 4.54, "oxygen_bond_angstrom": 1.908, "share_of_its_oxygens_on_Si": 0.29, "share_of_its_oxygens_on_Hf": 0.29}, "Sc": {"effective_coordination_number": 4.55, "oxygen_bond_angstrom": 2.062, "share_of_its_oxygens_on_Si": 0.36, "share_of_its_oxygens_on_Hf": 0.4}}, "Si_O_Si_bridges": 41, "oxygens_on_one_Si": 14, "O_O_bonds": 0}, "HSE06_on_that_structure": {"vacuum_step_hafnia_less_silica_eV": -0.399, "slab_gap_eV": 3.535}, "structure_from_the_learned_potentials": {"cell_angstrom": [10.5, 10.5, 31.0], "elements": "O O Si O Si O Si O O O O Si O Si O O Si O O O O O O Si O O O O Si O O O Si Si Si O O Si O O Si O Si O O Si Si O O Si O Si Si O Si Si O O O O O O O O O O O Si O O Si Si O O Hf Hf O O O Hf Hf O O O O Hf Hf O Hf O Hf Hf O O O O O O O Hf Hf O O O O O O O O O Hf Hf O O O Hf Hf O O Hf O Hf O O O O Hf O Hf Hf O Hf Hf O O O O O Hf O Hf O O O Sc O O O O O O Sc O O O O Nb Nb O Nb O O O Sc Sc Sc O O O O O O Sc O Nb Nb O O O Nb", "tags": "000011001110110101010000001100001000010110110011101011110100011001001010111221221112122122212111212211112111122112121222212221112221122212121221111111111111111111111111111111111111", "positions_angstrom": [[2.664, 7.051, 7.716], [5.564, 3.476, 8.187], [6.219, 0.589, 7.217], [2.446, 10.055, 9.127], [6.086, 2.298, 12.214], [6.675, 9.773, 10.242], [6.163, 3.412, 6.687], [1.375, 8.033, 5.683], [8.329, 9.326, 12.12], [8.338, 6.383, 13.809], [10.187, 0.338, 12.883], [8.824, 4.387, 7.505], [5.87, 8.045, 12.216], [3.505, 0.512, 12.545], [7.292, 1.156, 8.329], [0.151, 0.351, 15.464], [5.41, 6.345, 6.193], [4.064, 7.128, 10.085], [6.736, 7.254, 5.884], [0.028, 9.861, 10.403], [0.376, 8.959, 7.935], [8.032, 5.595, 8.185], [9.531, 3.603, 8.745], [0.558, 3.048, 8.767], [3.46, 4.846, 8.766], [6.916, 9.828, 6.483], [6.002, 3.874, 12.426], [6.197, 1.854, 10.637], [0.179, 8.973, 6.336], [4.008, 6.889, 5.499], [3.392, 2.081, 8.788], [5.607, 4.732, 5.87], [2.458, 2.931, 11.259], [7.649, 8.38, 6.675], [3.836, 6.4, 8.643], [9.908, 4.815, 6.364], [5.872, 1.86, 6.22], [9.486, 10.405, 11.5], [5.21, 6.528, 7.792], [1.525, 7.886, 10.176], [8.237, 2.429, 14.271], [7.77, 8.082, 8.285], [9.818, 6.942, 13.583], [9.909, 6.582, 9.582], [9.162, 8.438, 6.037], [3.307, 0.58, 8.165], [8.348, 6.848, 9.171], [9.808, 2.734, 14.144], [2.515, 1.34, 11.559], [0.934, 4.253, 6.259], [2.147, 3.533, 12.778], [4.21, 3.451, 9.051], [7.207, 0.809, 9.929], [2.502, 6.699, 17.682], [1.087, 9.226, 9.365], [7.101, 8.58, 11.275], [0.987, 2.714, 5.637], [3.901, 3.452, 10.7], [1.383, 4.032, 7.788], [1.86, 5.415, 5.626], [4.829, 0.07, 7.913], [1.185, 3.089, 10.251], [8.665, 0.977, 10.604], [2.594, 0.757, 6.71], [7.766, 3.491, 6.705], [10.083, 7.357, 12.029], [0.278, 0.039, 5.83], [2.464, 6.873, 6.096], [7.574, 7.186, 10.565], [0.528, 1.597, 8.019], [0.481, 6.808, 10.809], [1.073, 1.298, 6.489], [3.587, 3.87, 17.729], [4.852, 5.198, 19.995], [6.1, 3.536, 20.124], [2.398, 8.732, 25.08], [0.928, 8.735, 23.686], [2.311, 3.293, 21.352], [8.899, 8.744, 23.479], [2.4, 1.73, 25.079], [6.072, 6.986, 20.327], [1.335, 8.726, 19.977], [4.698, 7.046, 21.865], [1.253, 10.484, 25.501], [2.263, 0.167, 21.309], [2.399, 5.228, 25.077], [10.316, 3.482, 23.964], [7.01, 1.458, 20.516], [7.653, 5.234, 25.064], [3.697, 6.981, 25.45], [5.062, 6.983, 23.974], [3.596, 1.704, 21.376], [3.696, 10.482, 25.455], [5.368, 7.817, 17.223], [9.857, 2.086, 19.668], [4.749, 10.381, 21.627], [8.899, 1.733, 23.482], [1.739, 1.791, 19.018], [0.931, 5.231, 23.681], [5.06, 10.483, 23.977], [0.798, 3.561, 20.009], [9.928, 0.228, 21.626], [3.956, 8.088, 19.656], [9.916, 5.251, 19.657], [3.645, 8.737, 23.494], [2.66, 8.866, 16.247], [10.116, 6.817, 21.792], [4.814, 3.424, 21.85], [4.57, 2.002, 19.581], [6.174, 8.734, 23.681], [5.063, 3.482, 23.974], [0.824, 6.836, 20.288], [5.17, 1.919, 16.492], [6.177, 1.731, 23.687], [2.567, 5.023, 15.199], [10.318, 6.983, 23.963], [3.204, 8.75, 21.413], [8.95, 6.986, 25.432], [6.506, 10.481, 25.499], [7.652, 8.734, 25.066], [8.902, 5.235, 23.479], [3.534, 1.789, 17.634], [1.252, 3.483, 25.501], [8.948, 10.486, 25.442], [3.649, 1.73, 23.493], [7.351, 6.826, 21.758], [0.623, 0.153, 20.03], [3.976, 10.282, 18.168], [7.654, 1.732, 25.07], [10.314, 10.486, 23.967], [3.697, 3.478, 25.45], [0.19, 1.624, 17.305], [8.729, 1.906, 21.384], [6.177, 5.234, 23.68], [6.507, 3.486, 25.495], [1.255, 6.98, 25.495], [2.239, 6.936, 21.699], [8.947, 3.484, 25.435], [8.62, 5.405, 21.388], [3.648, 5.229, 23.494], [3.438, 5.19, 21.389], [0.93, 1.734, 23.685], [6.508, 6.985, 25.494], [10.445, 10.418, 18.189], [1.671, 9.07, 14.6], [10.23, 8.289, 14.443], [6.824, 3.37, 18.197], [3.998, 5.905, 12.677], [7.343, 5.376, 19.632], [7.955, 1.12, 15.277], [10.13, 3.553, 21.769], [5.907, 10.495, 19.705], [2.568, 0.263, 13.864], [8.061, 6.171, 16.945], [3.764, 9.575, 11.851], [8.977, 2.702, 17.127], [6.866, 7.298, 16.084], [7.019, 1.901, 16.908], [7.555, 3.654, 21.528], [2.281, 4.936, 17.092], [0.465, 5.854, 13.961], [1.978, 1.972, 16.297], [4.855, 1.373, 12.824], [9.046, 9.971, 14.539], [0.961, 1.674, 14.156], [8.539, 4.589, 18.06], [5.815, 6.355, 14.939], [2.01, 5.249, 19.86], [7.371, 3.624, 14.932], [2.481, 7.691, 13.273], [7.604, 8.807, 15.392], [6.626, 8.736, 19.696], [6.766, 5.109, 13.734], [1.454, 5.685, 11.44], [4.002, 7.674, 11.897], [3.689, 8.429, 17.739], [0.726, 4.048, 17.737], [7.507, 1.851, 12.921], [6.984, 0.488, 17.958], [2.218, 5.455, 13.305]]}, "structure_after_r2SCAN": {"cell_angstrom": [10.5, 10.5, 31.0], "elements": "O O Si O Si O Si O O O O Si O Si O O Si O O O O O O Si O O O O Si O O O Si Si Si O O Si O O Si O Si O O Si Si O O Si O Si Si O Si Si O O O O O O O O O O O Si O O Si Si O O Hf Hf O O O Hf Hf O O O O Hf Hf O Hf O Hf Hf O O O O O O O Hf Hf O O O O O O O O O Hf Hf O O O Hf Hf O O Hf O Hf O O O O Hf O Hf Hf O Hf Hf O O O O O Hf O Hf O O O Sc O O O O O O Sc O O O O Nb Nb O Nb O O O Sc Sc Sc O O O O O O Sc O Nb Nb O O O Nb", "tags": "000011001110110101010000001100001000010110110011101011110100011001001010111221221112122122212111212211112111122112121222212221112221122212121221111111111111111111111111111111111111", "positions_angstrom": [[2.664, 7.051, 7.716], [5.564, 3.476, 8.187], [6.219, 0.589, 7.217], [2.446, 10.055, 9.127], [6.115, 2.357, 12.13], [6.684, 9.765, 10.235], [6.163, 3.412, 6.687], [1.375, 8.033, 5.683], [8.357, 9.339, 12.093], [8.337, 6.475, 13.816], [10.241, 0.362, 12.802], [8.824, 4.387, 7.505], [5.909, 8.025, 12.213], [3.586, 0.546, 12.503], [7.292, 1.156, 8.329], [0.215, 0.377, 15.313], [5.41, 6.345, 6.193], [4.081, 7.147, 10.065], [6.736, 7.254, 5.884], [0.032, 9.837, 10.369], [0.376, 8.959, 7.935], [8.032, 5.595, 8.185], [9.531, 3.603, 8.745], [0.558, 3.048, 8.767], [3.46, 4.846, 8.766], [6.916, 9.828, 6.483], [6.005, 3.934, 12.28], [6.182, 1.85, 10.572], [0.179, 8.973, 6.336], [4.008, 6.889, 5.499], [3.392, 2.081, 8.788], [5.607, 4.732, 5.87], [2.472, 2.933, 11.237], [7.649, 8.38, 6.675], [3.836, 6.4, 8.643], [9.908, 4.815, 6.364], [5.872, 1.86, 6.22], [9.507, 10.414, 11.453], [5.21, 6.528, 7.792], [1.537, 7.873, 10.156], [8.33, 2.513, 14.109], [7.77, 8.082, 8.285], [9.84, 6.97, 13.55], [9.927, 6.572, 9.541], [9.162, 8.438, 6.037], [3.307, 0.58, 8.165], [8.363, 6.848, 9.161], [9.896, 2.814, 13.987], [2.586, 1.343, 11.501], [0.934, 4.253, 6.259], [2.163, 3.526, 12.752], [4.21, 3.451, 9.051], [7.212, 0.798, 9.915], [2.576, 6.764, 17.517], [1.101, 9.212, 9.352], [7.123, 8.579, 11.271], [0.987, 2.714, 5.637], [3.91, 3.47, 10.689], [1.383, 4.032, 7.788], [1.86, 5.415, 5.626], [4.829, 0.07, 7.913], [1.183, 3.068, 10.246], [8.682, 0.973, 10.55], [2.594, 0.757, 6.71], [7.766, 3.491, 6.705], [10.082, 7.337, 11.981], [0.278, 0.039, 5.83], [2.464, 6.873, 6.096], [7.605, 7.183, 10.562], [0.528, 1.597, 8.019], [0.492, 6.788, 10.775], [1.073, 1.298, 6.489], [3.658, 3.884, 17.548], [4.899, 5.227, 19.732], [6.141, 3.556, 19.875], [2.432, 8.747, 24.807], [0.962, 8.75, 23.414], [2.358, 3.301, 21.076], [8.933, 8.758, 23.207], [2.434, 1.745, 24.807], [6.138, 7.018, 20.072], [1.38, 8.728, 19.704], [4.737, 7.063, 21.592], [1.287, 10.498, 25.228], [2.313, 0.178, 21.029], [2.433, 5.243, 24.805], [10.35, 3.496, 23.692], [7.046, 1.48, 20.258], [7.687, 5.248, 24.791], [3.731, 6.996, 25.177], [5.096, 6.997, 23.702], [3.645, 1.71, 21.12], [3.73, 10.496, 25.182], [5.452, 7.835, 17.018], [9.9, 2.089, 19.399], [4.793, 10.403, 21.368], [8.933, 1.747, 23.209], [1.774, 1.777, 18.761], [0.965, 5.246, 23.408], [5.094, 10.497, 23.704], [0.83, 3.557, 19.774], [9.976, 0.245, 21.376], [4.06, 8.184, 19.425], [9.96, 5.254, 19.396], [3.679, 8.751, 23.221], [2.713, 8.897, 16.049], [10.173, 6.825, 21.509], [4.859, 3.437, 21.577], [4.61, 2.014, 19.319], [6.208, 8.748, 23.408], [5.097, 3.496, 23.701], [0.872, 6.841, 19.998], [5.19, 1.953, 16.221], [6.211, 1.745, 23.415], [2.611, 5.079, 15.111], [10.352, 6.997, 23.69], [3.235, 8.768, 21.171], [8.984, 7.0, 25.16], [6.54, 10.495, 25.226], [7.686, 8.748, 24.793], [8.936, 5.249, 23.206], [3.582, 1.81, 17.391], [1.286, 3.497, 25.228], [8.982, 10.5, 25.17], [3.683, 1.744, 23.221], [7.391, 6.841, 21.512], [0.661, 0.137, 19.785], [4.064, 10.321, 17.885], [7.688, 1.746, 24.797], [10.348, 10.5, 23.694], [3.731, 3.493, 25.177], [0.206, 1.648, 17.122], [8.766, 1.914, 21.119], [6.211, 5.248, 23.407], [6.541, 3.501, 25.222], [1.289, 6.994, 25.223], [2.288, 6.931, 21.389], [8.981, 3.499, 25.162], [8.66, 5.433, 21.129], [3.682, 5.243, 23.221], [3.488, 5.204, 21.113], [0.964, 1.748, 23.412], [6.542, 6.999, 25.221], [10.461, 10.418, 17.956], [1.656, 9.16, 14.486], [10.255, 8.321, 14.377], [6.854, 3.409, 17.944], [4.025, 5.919, 12.632], [7.388, 5.402, 19.376], [8.016, 1.184, 15.067], [10.17, 3.556, 21.504], [5.956, 10.497, 19.46], [2.64, 0.314, 13.803], [8.152, 6.253, 16.759], [3.862, 9.599, 11.834], [9.008, 2.732, 16.903], [6.944, 7.32, 15.858], [7.031, 1.946, 16.675], [7.607, 3.669, 21.253], [2.331, 4.971, 17.015], [0.472, 5.869, 13.922], [2.002, 2.037, 16.06], [4.92, 1.426, 12.794], [9.077, 10.013, 14.432], [1.069, 1.767, 14.075], [8.585, 4.624, 17.825], [5.814, 6.327, 14.815], [2.068, 5.234, 19.543], [7.436, 3.692, 14.77], [2.464, 7.697, 13.153], [7.589, 8.885, 15.195], [6.739, 8.761, 19.463], [6.781, 5.161, 13.578], [1.449, 5.649, 11.385], [4.028, 7.683, 11.879], [3.775, 8.452, 17.522], [0.762, 4.044, 17.526], [7.58, 1.971, 12.757], [7.025, 0.525, 17.71], [2.227, 5.481, 13.264]]}, "run_times": ["melt and quench of 2 cells with the learned potential PET-MAD, 64 runs (180 atoms): 2,268 to 5,567 s each on 4 vCPUs (AMD EPYC, Intel Xeon).", "r²SCAN relaxation, 128 runs (180 atoms): 93 to 1,139 s each on 16 vCPUs (AMD EPYC, Intel Xeon).", "HSE06 single point, 4 runs (180 atoms): 490 to 1,133 s each on 16 vCPUs (AMD EPYC, Intel Xeon)."]}